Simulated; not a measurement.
{"material": "amorphous Zn₆₁Hf₂₄Mg₁₅ oxide", "family": "amorphous oxide semiconductors", "design": {"base": "Zn", "second": "Hf", "second_percent": 24, "third": "Mg", "third_percent": 15, "fourth": null, "fourth_percent": 0}, "nominal_atomic_percent": {"Hf": 10.71, "Mg": 6.7, "O": 55.36, "Zn": 27.23}, "method": "One cell of this glass, which learned potentials quenched from the melt and DFT then relaxed. One cell's values scatter about the glass's. Springs kept the hot anions from pairing. So fast a quench leaves more disorder than a real glass has, and the composition may really crystallise or unmix. VASP then calculated the cells in r²SCAN+rVV10 at one k-point, without spin. A cell counts as relaxed if no force is over 0.15 eV/Å. A learned potential proposes how the ions follow a strain or a field, and directions in which it slides are pinned. That can leave one cell's modulus a fifth too high. The moduli are Voigt's averages, an upper bound. Neighbours are counted within 1.32 times the cation's usual distance to its three nearest anions, and their means are over the cations. The mean bond length averages each kind of bond's median. The formation energy is from the elements' crystals and molecules, whose runs had their own cutoff and k-meshes, with no correction. The electrons' responses are plain r²SCAN's. The spectrum is of independent electrons on a finer mesh, with the empty bands raised by HSE06's shift. Tauc's line is fitted where α is 30,000 to 200,000 per cm, and no gap is given where it ends well below the cells' lowest transitions. The index is at 633 nm, from ε∞ in a finite field, with that spectrum's dispersion.", "check_against_measurements": {"summary": "Against measurements on dense films and bulk glasses of oxides and oxynitrides, this method's mean error, and its root-mean-square error in a change, were: density 1% low and 5% (45 cases); Young's modulus 18% low and 21% (29 cases); index 1% high and 3% (34 cases); dielectric constant κ 3% low and 37% (76 cases); Tauc gap 13% low and 23% (31 cases, and 1 with no value). Over amorphous materials of all sorts, they were 1% high and 2% for 50 bond lengths, and 1% high and 13% for 53 coordination numbers. No formation energy or thermal conductivity was compared.", "properties": {"density": {"bar": "met", "least_change_taken_as_resolved": "12%"}, "Young's modulus": {"bar": "missed, with an error in a change of 21% (23% among films), against a bar of 11% and 64% for predicting no change", "least_change_taken_as_resolved": "26%"}, "refractive index": {"bar": "missed, with an error in a change of 4.1% among films, against a bar of 3.5% and 19% for predicting no change", "least_change_taken_as_resolved": "7%"}, "dielectric constant κ": {"bar": "missed, with an error in a change of 37% (45% among films), against a bar of 15% and 90% for predicting no change", "least_change_taken_as_resolved": "57%"}, "mean bond length": {"bar": "missed, with an error in a change of 2.7% among films, against a bar of 2% and 22% for predicting no change", "least_change_taken_as_resolved": "4%"}, "mean coordination number": {"bar": "missed, with an error in a change of 13% (15% among films), against a bar of 10% and 69% for predicting no change", "least_change_taken_as_resolved": "17%"}}}, "atoms_in_the_cell": {"Hf": 11, "Mg": 7, "O": 57, "Zn": 28}, "density_g_per_cm3": 6.428, "youngs_modulus_gpa": 118.999, "mean_coordination": 4.696, "mean_bond_length_angstrom": 2.021, "formation_energy_ev_per_atom": -2.41, "static_dielectric_constant": 14.342, "refractive_index": 1.978, "bulk_modulus_gpa": 123.075, "shear_modulus_gpa": 44.441, "electronic_dielectric_constant": 3.782, "hse06_gap_between_levels_at_gamma_ev": 3.612, "failures": [], "structure_from_the_learned_potential": {"cubic_cell_side_angstrom": 10.812, "positions_angstrom": {"Hf": [[10.598, 6.297, 6.065], [10.626, 10.018, 5.373], [10.349, 3.137, 6.255], [1.663, 4.976, 3.664], [5.403, 8.794, 5.489], [5.402, 4.464, 3.037], [1.764, 7.494, 0.372], [4.711, 0.25, 7.295], [3.931, 10.415, 0.141], [4.466, 2.854, 0.246], [5.079, 1.25, 3.587]], "Mg": [[7.988, 1.163, 6.648], [2.264, 1.861, 5.471], [5.02, 3.296, 7.41], [2.392, 9.319, 8.126], [1.962, 3.965, 8.608], [9.496, 2.943, 9.577], [2.903, 9.959, 3.008]], "O": [[8.986, 10.312, 6.663], [5.621, 9.15, 10.684], [3.624, 10.579, 8.956], [2.022, 6.663, 2.406], [6.571, 4.342, 6.789], [6.21, 6.379, 9.736], [4.971, 6.889, 5.77], [1.224, 3.554, 5.061], [3.661, 1.904, 6.81], [8.817, 2.234, 5.147], [6.959, 8.663, 4.139], [1.224, 9.296, 4.016], [9.38, 2.174, 7.786], [10.652, 0.017, 9.68], [2.957, 1.027, 3.843], [8.241, 6.487, 1.563], [3.509, 6.813, 10.526], [0.357, 1.103, 1.806], [3.572, 4.726, 7.681], [3.912, 8.638, 4.032], [10.734, 8.351, 1.389], [7.449, 7.04, 7.272], [9.632, 10.758, 3.723], [8.639, 4.721, 9.606], [5.485, 3.501, 9.384], [3.702, 5.096, 4.029], [3.554, 9.408, 6.539], [0.568, 5.925, 10.63], [8.597, 8.81, 9.609], [4.661, 10.659, 2.137], [4.303, 2.862, 2.299], [1.51, 3.729, 2.198], [6.064, 9.407, 7.369], [3.065, 4.064, 10.328], [9.915, 8.07, 5.28], [2.629, 9.268, 1.149], [6.315, 1.481, 7.597], [10.622, 5.911, 3.782], [10.162, 7.146, 7.813], [8.251, 1.73, 10.53], [6.953, 1.031, 2.667], [6.27, 3.94, 1.177], [9.073, 3.38, 2.348], [7.127, 5.37, 3.956], [2.881, 1.396, 0.43], [0.607, 2.984, 9.84], [5.424, 0.123, 5.221], [5.843, 3.01, 4.357], [0.774, 9.581, 7.109], [9.291, 4.807, 5.772], [5.492, 1.087, 10.726], [1.78, 6.53, 5.537], [1.451, 8.417, 9.499], [0.485, 1.191, 6.019], [8.351, 9.825, 1.37], [5.37, 6.468, 2.143], [0.406, 4.608, 7.522]], "Zn": [[7.049, 7.18, 2.955], [10.58, 0.531, 7.841], [7.645, 2.464, 1.469], [1.257, 4.245, 0.408], [0.934, 1.27, 10.701], [6.695, 6.05, 5.81], [9.7, 1.847, 3.248], [8.585, 8.462, 6.906], [6.503, 10.517, 1.098], [3.789, 7.059, 3.043], [6.72, 1.957, 9.395], [4.343, 5.445, 9.366], [10.515, 8.792, 8.883], [10.284, 5.691, 9.087], [7.364, 5.3, 0.219], [7.317, 5.306, 8.298], [10.496, 10.164, 1.932], [2.39, 8.399, 5.363], [5.203, 7.356, 0.403], [6.697, 8.274, 8.902], [3.522, 5.693, 6.078], [7.844, 10.179, 3.353], [7.529, 3.663, 5.196], [2.118, 1.901, 2.319], [0.352, 7.693, 3.175], [8.927, 8.022, 0.606], [9.044, 5.172, 2.913], [8.825, 10.664, 10.379]]}}, "structure_relaxed_by_dft": {"cubic_cell_side_angstrom": 10.8, "positions_angstrom": {"Hf": [[10.587, 6.28, 6.064], [10.612, 10.013, 5.366], [10.335, 3.13, 6.249], [1.657, 4.979, 3.655], [5.409, 8.789, 5.489], [5.393, 4.463, 3.032], [1.756, 7.479, 0.388], [4.696, 0.262, 7.283], [3.925, 10.392, 0.132], [4.467, 2.85, 0.244], [5.07, 1.256, 3.584]], "Mg": [[7.973, 1.161, 6.629], [2.258, 1.87, 5.462], [5.023, 3.299, 7.402], [2.39, 9.307, 8.112], [1.972, 3.939, 8.584], [9.485, 2.933, 9.566], [2.901, 9.953, 3.007]], "O": [[8.972, 10.305, 6.648], [5.615, 9.136, 10.662], [3.61, 10.573, 8.944], [2.012, 6.668, 2.413], [6.561, 4.341, 6.778], [6.204, 6.371, 9.723], [4.959, 6.889, 5.775], [1.212, 3.557, 5.051], [3.637, 1.921, 6.82], [8.816, 2.232, 5.123], [6.959, 8.654, 4.134], [1.23, 9.295, 4.023], [9.359, 2.163, 7.775], [10.64, 0.008, 9.673], [2.96, 1.024, 3.846], [8.231, 6.479, 1.551], [3.507, 6.79, 10.542], [0.361, 1.109, 1.808], [3.573, 4.721, 7.68], [3.922, 8.645, 4.029], [10.719, 8.348, 1.392], [7.43, 7.042, 7.262], [9.631, 10.751, 3.717], [8.63, 4.706, 9.59], [5.482, 3.498, 9.371], [3.696, 5.093, 4.021], [3.555, 9.404, 6.533], [0.548, 5.919, 10.641], [8.584, 8.804, 9.588], [4.657, 10.647, 2.129], [4.285, 2.859, 2.301], [1.499, 3.727, 2.194], [6.06, 9.416, 7.367], [3.055, 4.042, 10.306], [9.911, 8.056, 5.272], [2.61, 9.267, 1.153], [6.3, 1.491, 7.58], [10.603, 5.898, 3.789], [10.151, 7.145, 7.806], [8.248, 1.719, 10.517], [6.94, 1.029, 2.672], [6.247, 3.929, 1.172], [9.072, 3.379, 2.315], [7.125, 5.354, 3.938], [2.882, 1.387, 0.431], [0.611, 2.966, 9.806], [5.405, 0.124, 5.221], [5.833, 3.007, 4.358], [0.763, 9.59, 7.122], [9.266, 4.802, 5.774], [5.487, 1.082, 10.714], [1.778, 6.516, 5.522], [1.475, 8.387, 9.483], [0.483, 1.189, 6.001], [8.325, 9.807, 1.37], [5.364, 6.451, 2.15], [0.406, 4.595, 7.509]], "Zn": [[7.05, 7.175, 2.948], [10.573, 0.536, 7.834], [7.632, 2.455, 1.467], [1.249, 4.229, 0.398], [0.948, 1.259, 10.683], [6.687, 6.044, 5.792], [9.719, 1.859, 3.231], [8.589, 8.45, 6.909], [6.486, 10.5, 1.111], [3.787, 7.051, 3.056], [6.72, 1.953, 9.381], [4.341, 5.432, 9.37], [10.519, 8.788, 8.875], [10.27, 5.693, 9.082], [7.359, 5.28, 0.215], [7.315, 5.309, 8.281], [10.492, 10.156, 1.938], [2.406, 8.384, 5.348], [5.21, 7.34, 0.416], [6.671, 8.27, 8.891], [3.52, 5.676, 6.074], [7.842, 10.174, 3.36], [7.527, 3.662, 5.185], [2.136, 1.91, 2.311], [0.333, 7.69, 3.187], [8.916, 8.013, 0.597], [9.03, 5.164, 2.912], [8.811, 10.645, 10.366]]}}, "run_times": ["melt and quench on the learned potential PET-MAD-S 1.6 (with VASP's single points, to correct its pressure), 6 runs (98 to 103 atoms): 2,176 to 4,044 s each on 16 vCPUs (AMD EPYC, Intel Xeon).", "r²SCAN+rVV10 relaxation in VASP, 6 runs (98 to 103 atoms): 553 to 2,120 s each on 16 vCPUs (AMD EPYC, Intel Xeon).", "r²SCAN response to a field in VASP, 4 runs (99 to 103 atoms): 1,859 to 2,224 s each on 16 vCPUs (AMD EPYC).", "r²SCAN+rVV10 force constants in VASP, 4 runs (99 to 103 atoms): 1,534 to 2,484 s each on 16 vCPUs (AMD EPYC, Intel Xeon).", "r²SCAN+rVV10 elastic constants in VASP, 6 runs (98 to 103 atoms): 1,840 to 3,069 s each on 16 vCPUs (AMD EPYC, Intel Xeon).", "HSE06 levels in VASP, 4 runs (99 to 103 atoms): 292 to 452 s each on 16 vCPUs (AMD EPYC, Intel Xeon).", "r²SCAN optical spectrum in VASP, 4 runs (99 to 103 atoms): 1,165 to 3,802 s each on 16 vCPUs (AMD EPYC, Intel Xeon)."]}